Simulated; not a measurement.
{"formula": "IrAsS", "space_group": "Pca2_1", "property": "lattice thermal conductivity", "of": {"temperature_K": 300}, "method": {"name": "the phonons' Boltzmann equation with three-phonon, four-phonon and isotope scattering, and wave-like tunnelling between branches, on forces from r²SCAN", "program": "The DFT code, phono3py 4.13 and FourPhonon 1.3, with our own scripts for the force constants", "known_error": "In our test of r²SCAN near 300 K on 44 crystals that are bonded in three dimensions, it lay typically 13% above single crystals' measured values and 50% above polycrystals', and one in ten was off by a factor of 2."}, "notes": ["The conductivity is a mean over directions, for the perfect lattice as it is at 0 K, whether or not that survives to this temperature.", "The force constants were fitted to the forces in 118 randomly displaced supercells, with Born charges found by perturbation theory with r²SCAN.", "The strongest bonds set the cubic forces' share, which says little of a loosely held atom.", "The carriers' medians are weighted by the heat that each mode carries, and that of the free path needn't be the product of the other two. These medians follow whichever modes still carry the heat, so more scattering can raise them.", "Branches are counted from the lowest at each wavevector.", "The phonons' mesh has 729 wavevectors, and a listed mode's share of the heat is that of all its equivalent wavevectors together. The modes nearest Γ also stand for the longer waves that the mesh misses, so their shares, and those of the lowest frequencies, depend on the mesh.", "The grains' walls are taken to scatter every phonon. The values by axis within one grain include tunnelling.", "The crystal is taken as perfectly ordered, and any mixing of its elements on one kind of site, as in a solid solution, would usually lower the conductivity, and greatly if their masses differ widely.", "Wavevectors q are in the reciprocal axes of the conventional cell.", "The values leave out spin–orbit coupling.", "The remaining notes are on the crystal's structure and ground state.", "The gap in r²SCAN is typically 20 to 30% too narrow, by our tests."], "values": {"conductivity_W_per_m_K": 35, "conductivity_by_axis_W_per_m_K": {"a": 35, "b": 33, "c": 36}, "isotopically_pure_conductivity_W_per_m_K": 35, "conductivity_in_100_nm_grains_W_per_m_K": 13, "conductivity_by_axis_within_one_100_nm_grain_W_per_m_K": {"a": 14, "b": 12, "c": 14}, "frequency_below_which_heat_is_carried_in_100_nm_grains_cm-1": {"50%": 98, "90%": 162}, "percent_of_heat_by_the_lowest_three_branches_in_100_nm_grains": 71, "lattice_thermal_diffusivity_mm2_per_s": 16, "isochoric_heat_capacity_MJ_per_m3_K": 2.22, "heat_carriers": {"median_free_path_nm": 200, "median_speed_km_per_s": 3.1, "median_lifetime_ps": 60, "percent_of_heat_capacity_that_carries_half_the_heat": 1.9}, "frequency_below_which_heat_is_carried_cm-1": {"50%": 81, "90%": 126}, "percent_of_heat_by_frequency_cm-1": {"0 to 40": 12, "40 to 60": 16, "60 to 80": 19, "80 to 100": 27, "100 to 120": 13, "120 to 140": 5, "140 to 160": 3, "over 160": 4}, "percent_of_heat_by_branch": {"1": 33, "2": 26, "3": 26, "4": 5, "5": 2, "6": 1, "7 to 36": 8}, "modes_that_carry_the_most_heat": [{"branch": 3, "at": "q = (1/9, 1/9, 1/9)", "equivalent_wavevectors": 8, "frequency_cm-1": 60, "speed_km_per_s": 5.2, "lifetime_ps": 80, "percent_of_heat": 2.0}, {"branch": 3, "at": "q = (0, 0, 1/9)", "equivalent_wavevectors": 2, "frequency_cm-1": 40, "speed_km_per_s": 6.1, "lifetime_ps": 140, "percent_of_heat": 1.6}, {"branch": 3, "at": "q = (1/9, 0, 0)", "equivalent_wavevectors": 2, "frequency_cm-1": 40, "speed_km_per_s": 6.1, "lifetime_ps": 140, "percent_of_heat": 1.6}, {"branch": 3, "at": "q = (0, 1/9, 0)", "equivalent_wavevectors": 2, "frequency_cm-1": 40, "speed_km_per_s": 6.1, "lifetime_ps": 140, "percent_of_heat": 1.6}, {"branch": 3, "at": "q = (1/9, 1/9, 0)", "equivalent_wavevectors": 4, "frequency_cm-1": 51, "speed_km_per_s": 5.4, "lifetime_ps": 87, "percent_of_heat": 1.3}, {"branch": 3, "at": "q = (1/9, 0, 1/9)", "equivalent_wavevectors": 4, "frequency_cm-1": 51, "speed_km_per_s": 5.4, "lifetime_ps": 86, "percent_of_heat": 1.3}, {"branch": 3, "at": "q = (0, 1/9, 1/9)", "equivalent_wavevectors": 4, "frequency_cm-1": 51, "speed_km_per_s": 5.4, "lifetime_ps": 85, "percent_of_heat": 1.3}, {"branch": 1, "at": "q = (1/9, 1/9, 1/9)", "equivalent_wavevectors": 8, "frequency_cm-1": 41, "speed_km_per_s": 3.7, "lifetime_ps": 100, "percent_of_heat": 1.3}], "heat_capacity_weighted_anharmonic_linewidth_percent_of_frequency": 0.21, "cubic_forces_at_classical_thermal_displacements_percent_of_harmonic": 10, "four_phonon_percent_of_heat_carrying_phonons_scattering": 2, "tunnelling_percent_of_conductivity": 0}, "structure": {"cell": {"a": 5.811, "b": 5.815, "c": 5.807}, "sites": [["Ir", "4a", 0.0015, 0.2459, 0], ["As", "4a", 0.1167, 0.6336, 0.1162], ["S", "4a", 0.1129, 0.1355, 0.3871]], "relaxed_in": "r²SCAN", "starting_structure": "a calculated one from the Open Quantum Materials Database"}, "ground_state": {"method": "r²SCAN", "program": "dft", "energy_above_hull_meV_per_atom": 0, "magnetic_order": "none"}, "notes_on_the_results": {"notes": ["The conductivity would be 2% higher without four-phonon scattering, and unchanged in the relaxation-time approximation.", "Our own correction for the longest sound waves, which phono3py's mesh samples poorly, gives 8% of the conductivity.", "By the fitted force constants, the lowest optical mode at Γ is 129 cm⁻¹, with 82% of its kinetic energy on Ir and 14% on As; and the lowest mode of the waves that double the cell, at q = (0, 1/2, 0), is 83 cm⁻¹, moving the atoms mostly along c, with 64% of its kinetic energy on Ir and 31% on As. A mode can be low because its atoms are heavy, so these shares needn't show which atom is held most loosely.", "A separate calculation of its harmonic spectrum, by frozen waves, found no imaginary mode at its own wavevectors."]}, "run_times": {"this_property": ["Drawing of randomly displaced supercells: 2 s on 4 vCPUs (AMD EPYC).", "r²SCAN single point, 82 runs: from 7 s (48 atoms, 2×2×2 k-mesh) to 27 s (60 atoms, 16 k-points) on 16 vCPUs (AMD EPYC), summing to 20 min.", "r²SCAN single point, 40 runs: from 19 s (36 atoms, 2×2×2 k-mesh) to 33 s (60 atoms, 4 k-points) on 4 vCPUs (AMD EPYC), summing to 17 min.", "r²SCAN DFPT permittivity and Born charges with their ground state (12 atoms, 96 k-points, further k-points of its own for the field's response): 28 s on 16 vCPUs (AMD EPYC).", "phono3py and FourPhonon, phonon Boltzmann transport with three-phonon scattering and randomly sampled four-phonon processes, after a fit of force constants to given forces (12 atoms, 729 three-phonon q-points): 5.1 min on 16 vCPUs (AMD EPYC).", "Together these used 7.9 vCPU-hours."]}}